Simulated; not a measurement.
{"formula": "Sr2ZnRhO6", "space_group": "P2_1/c", "property": "phonon spectrum", "method": {"name": "harmonic phonons by finite displacements in r²SCAN", "program": "The DFT code for the forces and phonopy 4.13 for the dynamical matrices, with our own scripts for the force constants, their interpolation and the sums", "known_error": "In our tests of r²SCAN on magnetic insulators, mostly with a U, the highest optical frequency at Γ, without any longitudinal shift, was typically 1% from the measured one and at worst 35% (17 crystals), and the entropy, which lacks the spins' part, up to 22% too low (4). Those tests had phonopy's usual interpolation, and not this one, which hasn't been tested against measurement. It's least sure for the softest sound waves, which it can make too stiff or too soft, and so for the displacements, above all in layers, chains or molecules."}, "notes": ["The force constants are from frozen waves at 8 distinct wavevectors, on a superlattice that is at least 11 Å across. One further wave was calculated apart, and the interpolation doesn't use it.", "Its magnetic state has less symmetry than its space group, as has any distortion that comes with it, which can split modes, and where it makes two kinds of one named point, the softer is listed.", "The sums over the modes are given whether or not the crystal survives to each temperature, and leave out anharmonicity, thermal expansion and the spins' part.", "An instability between the calculated wavevectors could be missed, as could a weak one to a uniform strain.", "The Debye temperature is that of a Debye spectrum with the same mean frequency, and can lie far from the usual one, which rests on the sound waves.", "Wavevectors q are in the reciprocal axes of the conventional cell.", "The remaining notes are on the crystal's structure and ground state.", "r²SCAN can choose the wrong magnetic order, or give one to a crystal that really has none."], "caution": "Some of these results are doubtful; see the notes after them.", "values": {"has_imaginary_modes": false, "highest_frequency_cm-1": 713, "optical_frequencies_at_gamma_cm-1": [79, 86, 93, 100, 108, 109, 116, 118, 120, 128, 138, 142, 146, 146, 147, 153, 162, 164, 169, 179, 186, 199, 202, 203, 210, 219, 234, 249, 253, 258, 270, 297, 308, 324, 332, 334, 346, 359, 362, 379, 384, 397, 403, 408, 429, 435, 443, 455, 573, 574, 584, 587, 588, 603, 619, 660, 696], "frequencies_at_zone_boundary_cm-1": {"q = (0, 0, 1/2)": [57, 57, 64, 64, 104, 104, 112, 112, 115, 116, 125, 125, 127, 127, 145, 145, 156, 156, 159, 159, 164, 164, 189, 190, 192, 193, 203, 204, 231, 232, 249, 249, 266, 267, 298, 299, 333, 334, 352, 352, 372, 372, 394, 394, 399, 399, 415, 415, 446, 446, 509, 509, 574, 574, 590, 590, 641, 641, 695, 695], "q = (1/2, 0, 0)": [58, 71, 74, 78, 82, 90, 100, 107, 107, 110, 113, 118, 142, 143, 151, 153, 160, 161, 171, 173, 182, 183, 190, 192, 194, 199, 206, 207, 216, 222, 236, 243, 275, 290, 295, 314, 332, 346, 351, 351, 355, 358, 380, 383, 421, 422, 425, 426, 486, 491, 496, 498, 520, 533, 534, 547, 670, 671, 712, 713], "q = (1/2, 0, 1/2)": [67, 67, 83, 83, 87, 88, 100, 101, 110, 111, 128, 128, 135, 136, 147, 147, 156, 158, 166, 166, 179, 179, 184, 184, 207, 207, 212, 212, 234, 234, 246, 246, 268, 268, 312, 313, 337, 339, 347, 349, 360, 360, 382, 382, 420, 421, 422, 422, 486, 486, 492, 494, 531, 532, 590, 590, 659, 659, 698, 699], "q = (0, 1/2, 1/2)": [69, 72, 77, 79, 86, 88, 99, 100, 107, 108, 116, 117, 150, 152, 160, 160, 167, 169, 171, 173, 186, 186, 189, 190, 195, 196, 204, 204, 238, 238, 239, 244, 273, 275, 299, 301, 346, 346, 362, 362, 365, 367, 381, 382, 410, 411, 411, 411, 490, 491, 497, 497, 533, 535, 542, 544, 667, 667, 711, 712], "q = (1/2, 1/2, 1/2)": [71, 72, 81, 83, 98, 100, 102, 103, 108, 110, 118, 119, 122, 124, 127, 128, 137, 139, 177, 177, 195, 196, 205, 205, 210, 212, 215, 216, 253, 255, 256, 256, 267, 271, 309, 311, 338, 340, 356, 357, 358, 360, 373, 374, 410, 411, 429, 430, 448, 456, 578, 580, 584, 586, 599, 600, 614, 616, 660, 662], "q = (0, 1/2, 0)": [75, 75, 78, 78, 94, 94, 101, 102, 109, 109, 127, 127, 135, 135, 160, 160, 162, 164, 173, 173, 175, 176, 187, 188, 203, 203, 216, 216, 231, 232, 260, 263, 280, 283, 293, 296, 336, 337, 357, 358, 374, 374, 386, 386, 396, 397, 415, 415, 487, 488, 498, 498, 540, 540, 590, 590, 655, 655, 697, 698], "q = (1/2, 1/2, 0)": [81, 81, 86, 86, 90, 91, 91, 91, 107, 107, 117, 118, 131, 131, 132, 133, 174, 174, 176, 176, 190, 191, 200, 201, 211, 211, 217, 217, 241, 241, 269, 270, 274, 274, 303, 304, 341, 341, 354, 355, 364, 364, 372, 372, 417, 417, 421, 421, 482, 482, 511, 512, 586, 586, 593, 593, 651, 651, 668, 668]}, "dispersion_cm-1": {"(ζ, 0, 0)": {"ζ = 0": [0, 0, 0, 79, 86, 93, 100, 108, 109, 116, 118, 120, 128, 138, 142, 146, 146, 147, 153, 162, 164, 169, 179, 186, 199, 202, 203, 210, 219, 234, 249, 253, 258, 270, 297, 308, 324, 332, 334, 346, 359, 362, 379, 384, 397, 403, 408, 429, 435, 443, 455, 573, 574, 584, 587, 588, 603, 619, 660, 696], "ζ = 1/4*": [46, 51, 84, 84, 93, 96, 104, 104, 107, 116, 121, 127, 130, 138, 141, 148, 156, 157, 158, 160, 170, 175, 176, 195, 197, 200, 213, 220, 230, 232, 243, 246, 266, 283, 302, 305, 331, 336, 343, 351, 361, 374, 380, 381, 395, 416, 420, 429, 456, 461, 470, 544, 555, 560, 563, 579, 632, 656, 694, 703], "ζ = 1/2": [58, 71, 74, 78, 82, 90, 100, 107, 107, 110, 113, 118, 142, 143, 151, 153, 160, 161, 171, 173, 182, 183, 190, 192, 194, 199, 206, 207, 216, 222, 236, 243, 275, 290, 295, 314, 332, 346, 351, 351, 355, 358, 380, 383, 421, 422, 425, 426, 486, 491, 496, 498, 520, 533, 534, 547, 670, 671, 712, 713]}, "(0, ζ, 0)": {"ζ = 0": [0, 0, 0, 79, 86, 93, 100, 108, 109, 116, 118, 120, 128, 138, 142, 146, 146, 147, 153, 162, 164, 169, 179, 186, 199, 202, 203, 210, 219, 234, 249, 253, 258, 270, 297, 308, 324, 332, 334, 346, 359, 362, 379, 384, 397, 403, 408, 429, 435, 443, 455, 573, 574, 584, 587, 588, 603, 619, 660, 696], "ζ = 1/4*": [38, 47, 72, 88, 89, 94, 100, 106, 108, 121, 125, 127, 132, 138, 142, 142, 147, 157, 164, 166, 175, 186, 190, 195, 199, 199, 209, 218, 221, 246, 250, 259, 265, 276, 293, 301, 335, 336, 346, 352, 360, 371, 373, 392, 392, 400, 410, 428, 449, 462, 471, 538, 569, 571, 587, 596, 604, 649, 677, 700], "ζ = 1/2": [75, 75, 78, 78, 94, 94, 101, 102, 109, 109, 127, 127, 135, 135, 160, 160, 162, 164, 173, 173, 175, 176, 187, 188, 203, 203, 216, 216, 231, 232, 260, 263, 280, 283, 293, 296, 336, 337, 357, 358, 374, 374, 386, 386, 396, 397, 415, 415, 487, 488, 498, 498, 540, 540, 590, 590, 655, 655, 697, 698]}, "(0, 0, ζ)": {"ζ = 0": [0, 0, 0, 79, 86, 93, 100, 108, 109, 116, 118, 120, 128, 138, 142, 146, 146, 147, 153, 162, 164, 169, 179, 186, 199, 202, 203, 210, 219, 234, 249, 253, 258, 270, 297, 308, 324, 332, 334, 346, 359, 362, 379, 384, 397, 403, 408, 429, 435, 443, 455, 573, 574, 584, 587, 588, 603, 619, 660, 696], "ζ = 1/4*": [33, 35, 59, 75, 84, 99, 105, 110, 112, 115, 120, 123, 131, 136, 141, 145, 150, 153, 154, 161, 165, 175, 187, 192, 195, 197, 200, 209, 219, 236, 251, 253, 258, 270, 297, 304, 328, 335, 347, 356, 357, 368, 380, 385, 401, 403, 409, 426, 442, 449, 461, 563, 574, 574, 589, 589, 605, 639, 679, 697], "ζ = 1/2": [57, 57, 64, 64, 104, 104, 112, 112, 115, 116, 125, 125, 127, 127, 145, 145, 156, 156, 159, 159, 164, 164, 189, 190, 192, 193, 203, 204, 231, 232, 249, 249, 266, 267, 298, 299, 333, 334, 352, 352, 372, 372, 394, 394, 399, 399, 415, 415, 446, 446, 509, 509, 574, 574, 590, 590, 641, 641, 695, 695]}}, "density_of_states": {"bin_width_cm-1": 40, "percent_of_modes": [0, 4, 14, 11, 12, 8, 7, 4, 7, 7, 6, 3, 3, 3, 5, 1, 3, 3]}, "mean_frequency_cm-1": 292, "mean_frequency_by_element_cm-1": {"Sr": 126, "Zn": 174, "Rh": 260, "O": 372}, "debye_temperature_of_the_mean_frequency_K": 560, "widest_gap_cm-1": 8, "branch_groups": [{"branches": 36, "range_cm-1": [0, 316], "kinetic_energy_percent": {"O": 40, "Sr": 33, "Zn": 16, "Rh": 11}}, {"branches": 24, "range_cm-1": [324, 713], "kinetic_energy_percent": {"O": 90}}], "zero_point_energy_meV_per_atom": 54.2, "vibrational_free_energy_meV_per_atom": {"50 K": 54, "100 K": 52, "200 K": 40, "298 K": 19, "600 K": -82, "1000 K": -273}, "vibrational_entropy_J_per_K_mol_atoms": {"50 K": 1.8, "100 K": 6.6, "200 K": 16.2, "298 K": 23.8, "600 K": 39.4, "1000 K": 51.8}, "isochoric_heat_capacity_J_per_K_mol_atoms": {"50 K": 4.1, "100 K": 10.2, "200 K": 17.3, "298 K": 20.6, "600 K": 23.7, "1000 K": 24.5}, "isochoric_specific_heat_at_298_K_J_per_g_K": 0.469, "mean_on_site_force_constant_N_per_m": {"Sr": 98, "Zn": 129, "Rh": 557, "O": 156}, "rms_displacement_along_one_axis_at_298_K_Å": {"Sr": 0.09, "Zn": 0.076, "Rh": 0.061, "O": 0.097}, "rms_displacement_along_one_axis_at_0_K_Å": {"Sr": 0.042, "Zn": 0.041, "Rh": 0.031, "O": 0.061}, "rms_displacement_by_axis_at_298_K_Å": {"Sr": {"a": 0.09, "b": 0.093, "c": 0.088}, "Zn": {"a": 0.076, "b": 0.076, "c": 0.076}, "Rh": {"a": 0.06, "b": 0.061, "c": 0.06}, "O": {"a": 0.094, "b": 0.1, "c": 0.095}}}, "structure": {"cell": {"a": 5.596, "b": 5.562, "c": 9.65, "beta": 125.36}, "sites": [["Sr", "4e", 0.2528, 0.0212, 0.7498], ["Zn", "2a", 0, 0, 0], ["Rh", "2d", 0.5, 0, 0.5], ["O", "4e", 0.2047, 0.0048, 0.2582], ["O", "4e", 0.2622, 0.7168, 0.0281], ["O", "4e", 0.3124, 0.2314, 0.0275]], "relaxed_in": "r²SCAN", "starting_structure": "a calculated one from the Alexandria database"}, "ground_state": {"method": "r²SCAN", "program": "dft", "energy_above_hull_meV_per_atom": 0, "magnetic_order": "antiferromagnetic"}, "notes_on_the_results": {"notes": ["For the interpolation, each force constant is shared among its pair's periodic images, with weights that fall as the seventh power of their distance, and the shares are then adjusted to meet Born and Huang's conditions of rotational invariance and zero stress. That leaves the modes at the superlattice's own wavevectors as they were calculated.", "Calculated apart, the lowest mode is 32 cm⁻¹ at q = (1/6, 0, 0), where the interpolation gives 32.", "No Born charges could be had, so the LO–TO splitting is left out near Γ, and the top of each band of modes may be too low. So may the highest frequency, and any gap between the bands may be too wide or not be real.", "The zone's boundary is listed only where a wave doubles the cell. The softest mode there has 54% of its kinetic energy on Sr, 20% on O, 15% on Rh and 11% on Zn, and moves the atoms mostly along b.", "The forces are those of its calculated antiferromagnetic order at 0 K.", "The dispersion's lines are in the reciprocal axes of the conventional cell, and run from Γ up to the wave that doubles the primitive cell. A point with * is interpolated, which is least sure for the lowest branches, and can make a real mode imaginary, or an imaginary one real. The moments make some equivalent directions unlike. Each line is only one of those, and its indices don't say which. Without the LO–TO splitting, its longitudinal modes may be too low at ζ = 0, and any interpolated point is less sure.", "The remaining notes are on the crystal's structure and ground state.", "Without a U, the gap in r²SCAN of a compound with moments on an open d shell can be several times too narrow.", "The ground state leaves out spin–orbit coupling, which is strong on Rh, and can change or remove the moments, and with them the order and any gap."]}, "run_times": {"this_property": ["r²SCAN single point, 290 runs (spin-polarised): from 66 s (40 atoms, 128 k-points) to 4.1 min (80 atoms, 64 k-points) on 16 vCPUs (AMD EPYC), summing to 11 h.", "r²SCAN single point, 30 runs (240 atoms, 24 k-points, spin-polarised): 3.8 to 17 min each on 32 vCPUs, summing to 3.3 h.", "PBEsol+U single point, 8 runs (40 atoms, spin-polarised): from 13 s (16 k-points) to 84 s (128 k-points) on 16 vCPUs (AMD EPYC), summing to 3.8 min.", "PBEsol+U search for the lowest filling of the orbitals (40 atoms, 8 k-points, spin-polarised, light settings): 96 s on 4 vCPUs (AMD EPYC).", "PBEsol+U relaxation (40 atoms, 36 k-points, spin-polarised, 5 steps): 53 s on 16 vCPUs (AMD EPYC).", "PBEsol+U single point with band energies, 2 runs (40 atoms, 90 k-points, spin-polarised): 58 s (bands at 31 k-points) and 2.0 min (bands at 175 k-points) on 16 vCPUs (AMD EPYC).", "phonopy, phonon spectrum and thermal properties from given force constants (20 atoms): 4 s on 4 vCPUs (AMD EPYC).", "phonopy, phonon spectrum and thermal properties from given force constants (20 atoms): 11 s on 1 vCPU (Intel Xeon).", "phonopy, phonon density of states from given force constants (20 atoms): 4 s on 1 vCPU (Intel Xeon).", "phonopy, phonon dispersion from given force constants (20 atoms): 1 s on 1 vCPU (Intel Xeon).", "Together these used 284 vCPU-hours."]}}